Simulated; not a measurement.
{"formula": "SrAu2SnSe4", "space_group": "I222", "property": "point defect", "of": {"defect": "Li on Sr's site"}, "method": {"name": "r²SCAN+rVV10 supercell at one k-point, searched from several starting structures in PBEsol, corrected for its size, and set against HSE06's band edges", "program": "VASP 6.6.1, with our DFT code for the band edges and the permittivity, and pydefect 0.10.1 for the correction", "known_error": "Twenty-four acceptors' levels were 0.26 eV from measured ones on average, and mostly too deep; formation energies were 0.5 eV off for Schottky and Frenkel pairs, nearly all in halides, and a like calculation of neutral oxygen vacancies was 0.8 eV off."}, "notes": ["Charges from +1 to −1 were calculated, in a supercell of 48 atoms whose images lie 11.4 Å apart. There, at one mean-value k-point, away from Γ, VASP relaxed eight defect structures with PBEsol, and then, with r²SCAN+rVV10, the best at each charge that the defect held. A relaxation stops, often at its first step in the second functional, once it is predicted to gain under 4 meV more in the first or 8 meV in the second, and that gain is counted. One that runs out of steps may have up to 50 meV left. The size correction (after Kumagai and Oba) uses a static permittivity of 9 to 20 by axis.", "Only the nearest neighbours are listed, so longer bonds may be left out."], "caution": "Some of these results are doubtful; see the notes after them.", "values": {"host_band_gap_eV": 1.31, "stable_charges": [0, -1], "transition_levels": [{"charges": "0/-1", "above_valence_band_eV": 0.04, "below_conduction_band_eV": 1.27, "kind": "shallow acceptor"}], "formation_energy_with_fermi_level_at_valence_band_top_eV": {"0": 0.58, "-1": 0.62}, "formation_energy_with_fermi_level_in_mid_gap_eV": -0.03, "growth_for_these_energies": {"favours_the_defect": "most", "chemical_potentials_from_elements_at_0_K_eV": {"Li": -2.13, "Sr": -4.65}, "in_equilibrium_with": ["the phases into which the crystal would decompose, in its place", "elemental Au", "solid AuSe from the Materials Project", "solid SnSe₂ from the Materials Project", "solid Sr₂SnSe₅ from the Materials Project", "solid Li₂SrSnSe₄ from our own calculations"]}}, "structure": {"cell": {"a": 6.806, "b": 7.849, "c": 8.288}, "sites": [["Sr", "2a", 0, 0, 0], ["Au", "4h", 0.5, 0.3105, 0], ["Sn", "2d", 0, 0.5, 0], ["Se", "8k", 0.2136, 0.3077, 0.1776]], "relaxed_in": "r²SCAN+rVV10", "starting_structure": "a calculated one, made by putting other elements into a structure from the Materials Project or the Crystallography Open Database and relaxing it with the learned potential PET-OMat"}, "ground_state": {"method": "r²SCAN+rVV10", "program": "our DFT code", "energy_above_hull_meV_per_atom": 54, "magnetic_order": "none"}, "notes_on_the_results": {"notes": ["Aligned by the mean electrostatic potential, HSE06's valence-band top lies 0.20 eV below r²SCAN+rVV10's, and its conduction-band bottom 0.21 eV above r²SCAN+rVV10's, whose gap is 0.90 eV with the supercell's settings. These values leave out spin–orbit coupling, which narrows the ground state's gap by 0.03 eV. Unless it is said below, a deep level stays put while those edges move, so its depth changes by that edge's shift.", "The level (0/−1) is shallow: no deeper state of its hole was found by a search that began in PBEsol, and a hydrogen-like model with a calculated band mass of 0.58 free-electron masses binds it by roughly 0.04 eV.", "At a charge of −1, it has 5 Se at 2.62 to 3.78 Å, where Sr had 8 Se at 3.18 to 3.64 Å (of which 3 Se are now 4.29 to 4.87 Å away), and lies 1.1 Å off the site.", "These energies put the crystal 54 meV per atom above its competing phases of other formulas, so it is taken as level with them, which narrows the chemical potentials' range or fixes them.", "At a charge of −1 at least one starting structure didn't settle, or rearranged the whole cell, and is left out.", "With the Fermi level less than 0.69 eV below the conduction-band bottom its energy is below zero, so it would form until it had pushed the Fermi level back. No growth is in equilibrium with so unstable a crystal. Its own atoms' chemical potentials are on average 0.05 eV higher than those that are used, and one element's may be many times that, which would shift the formation energies, but not the levels.", "The remaining notes are on the crystal's structure and ground state.", "At its size, the gap in r²SCAN+rVV10 is typically 20 to 40% too narrow, by our tests, and can be under half the real one."]}, "run_times": {"this_property": ["Our DFT code, r²SCAN single point, 2 runs (8 atoms): 11 s (45 k-points) and 18 s (192 k-points) on 4 vCPUs (AMD EPYC).", "Our DFT code, r²SCAN single point with band energies, 2 runs (8 atoms, 108 k-points): 18 s (bands at 8 k-points) and 38 s (bands at 95 k-points) on 4 vCPUs (AMD EPYC).", "Our DFT code, HSE06 single point with band energies (8 atoms, 4×4×4 k-mesh, bands at 1 k-point): 74 s on 16 vCPUs (Intel Xeon).", "Our DFT code, r²SCAN single point with band energies (8 atoms, 108 k-points, bands at 4 k-points): 7 s on 4 vCPUs (AMD EPYC).", "Our DFT code, r²SCAN DFPT Γ-point phonons, permittivity and Born charges with their ground state (8 atoms, 108 k-points, further k-points of its own for the field's response): 93 s on 16 vCPUs (Intel Xeon).", "Our DFT code, r²SCAN DFPT Γ-point phonons with their ground state (8 atoms, 384 k-points): 3.1 min on 16 vCPUs (Intel Xeon).", "pydefect, finite-size charge corrections, 8 runs: 1 to 2 s each on 4 vCPUs (AMD EPYC), summing to 15 s.", "Its runs, timed or not, include those on the perfect crystal, and any on an element, but not those behind its hull of competing phases."]}}